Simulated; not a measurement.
{"formula": "Ca2Al3O6F", "space_group": "P-1", "property": "orbital make-up of the electronic states", "method": {"name": "r²SCAN, with Löwdin's projections of the states", "program": "our DFT code", "known_error": "In our tests on 61 crystals, our DFT code and VASP agreed within 0.05 eV on a centre and 1 point on a share nine times in ten, but another choice of orbitals often changes a share by 10 to 60% of itself, and typically moves a centre by 0.1 eV, or by 0.3 for an early metal's d and 0.7 for a metal's p."}, "notes": ["Our DFT code projects the states on free atoms' orbitals, made orthogonal by Löwdin's method, and our own script averages over energy, so counts and shares are approximate.", "A shell's centre is the mean energy of the middle 80% of its filled states, over all its element's atoms, and its marks are the means around their 10% and 90% points. Its count includes its share of the bonds, so a formally empty shell has one too.", "What a shell has below the lowest energy that is counted, as in the 2s bands of N, O and F, is left out, so its count can be short.", "Energies are from the valence-band top, and states are counted down to −12 eV. A shell may have gaps between its marks, so its centre is a mean and needn't be a level. Weight in a distant band can pull a mark far out, and the centre too.", "The shares of the highest filled and the lowest empty state are means over any states that are degenerate with them. Those within 0.3 eV can differ, since a flatter band nearby can outweigh that state.", "The empty d shell of Ca is projected on for the shares, and not for the counts.", "The d shell of Ca is wide enough to take in part of the neighbours' states, so its weight in the filled states can be too high.", "The remaining notes are on the crystal's structure and ground state.", "The gap in r²SCAN is typically 20 to 30% too narrow, by our tests."], "caution": "Some of these results are doubtful; see the notes after them.", "values": {"filled_shells": {"Al 3p": {"electrons_per_atom": 0.7, "centre_eV": -2.84, "lower_mark_eV": -4.0, "upper_mark_eV": -1.3}, "O 2p": {"electrons_per_atom": 5.3, "centre_eV": -1.8, "lower_mark_eV": -4.0, "upper_mark_eV": -0.4}, "F 2p": {"electrons_per_atom": 5.8, "centre_eV": -2.73, "lower_mark_eV": -3.6, "upper_mark_eV": -1.7}}, "shares_within_0.3_eV_of_the_valence_band_top_percent": {"O 2p": 94, "Ca 3d": 2, "Al 3p": 1, "F 2p": 1, "the rest": 2}, "shares_within_0.3_eV_of_the_conduction_band_bottom_percent": {"Al 3p": 4, "O 2p": 3, "Ca 3d": 3, "the rest": 89}, "shares_of_the_highest_filled_state_percent": {"O 2p": 95, "Ca 3d": 2, "Al 3p": 1, "F 2p": 1, "the rest": 2}, "shares_of_the_lowest_empty_state_percent": {"Ca 3d": 2, "Al 3p": 2, "O 2p": 1, "the rest": 95}}, "structure": {"cell": {"a": 6.975, "b": 10.222, "c": 10.242, "alpha": 114.59, "beta": 103.24, "gamma": 103.44}, "sites": [["Ca", "2i", 0.1645, 0.3674, 0.4028], ["Ca", "2i", 0.1895, 0.9718, 0.33], ["Ca", "2i", 0.2172, 0.0013, 0.9912], ["Ca", "2i", 0.2393, 0.4021, 0.0301], ["Al", "2i", 0.0049, 0.453, 0.7621], ["Al", "2i", 0.236, 0.2313, 0.6915], ["Al", "2i", 0.3374, 0.6756, 0.7254], ["Al", "2i", 0.3348, 0.9479, 0.6793], ["Al", "2i", 0.3951, 0.7296, 0.0469], ["Al", "2i", 0.4474, 0.6942, 0.4536], ["O", "2i", 0.0286, 0.2806, 0.7427], ["O", "2i", 0.1098, 0.5092, 0.6466], ["O", "2i", 0.1391, 0.5916, 0.9575], ["O", "2i", 0.1611, 0.0393, 0.6518], ["O", "2i", 0.2303, 0.8214, 0.7434], ["O", "2i", 0.2491, 0.5389, 0.2812], ["O", "2i", 0.2911, 0.2504, 0.5411], ["O", "2i", 0.404, 0.8671, 0.5195], ["O", "2i", 0.4149, 0.9194, 0.1669], ["O", "2i", 0.4511, 0.6279, 0.5863], ["O", "2i", 0.4573, 0.3483, 0.8643], ["O", "2i", 0.4882, 0.2592, 0.0874], ["F", "2i", 0.0343, 0.1547, 0.9564], ["F", "2i", 0.1393, 0.1295, 0.2101]], "relaxed_in": "r²SCAN", "starting_structure": "a calculated one from the Materials Project"}, "ground_state": {"method": "r²SCAN", "program": "our DFT code", "energy_above_hull_meV_per_atom": 10, "magnetic_order": "none"}, "notes_on_the_results": {"notes": ["The rest of the states lies in shells that aren't named, such as most elements' outer s, or in no orbital, as between the atoms. At the conduction-band bottom it is so large that the named shells are a poor description. Most metals' empty p shells aren't projected on, so their neighbours' counts and shares take in part of that weight."]}, "run_times": {"this_property": ["Our DFT code, r²SCAN single point with density of states, 2 runs (48 atoms, 36 k-points, 441-point k-mesh for the density of states): 3.2 to 3.3 min each on 16 vCPUs (AMD EPYC).", "Of these, the runs added for the analysis of the shells (methods run: r²SCAN) used 53 vCPU-minutes.", "Of these, the runs added for the analysis of the band edges (methods run: r²SCAN) used 51 vCPU-minutes.", "A calculation may also rest on runs that weren't added for it."]}}